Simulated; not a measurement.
{"formula": "CsTiP2O7", "space_group": "P2_1/c", "property": "electric field gradients and quadrupole couplings", "method": {"name": "r²SCAN+U (U = 1.4 eV on Ti)", "program": "dft", "known_error": "In our tests on 74 crystals, none a known magnet or with a U, 83 quadrupole couplings lay typically 10% from the measured ones, but small ones can be far off, and in four salts with nearly degenerate d orbitals Fe's Mössbauer splittings were mostly 1.6 to 3 times too large."}, "notes": ["The gradients are for atoms at rest. Vzz is the tensor's principal value of largest size. A coupling is the size of eQVzz/h, for the isotope's tabulated quadrupole moment Q (Stone, IAEA, INDC(NDS)-0833, 2021). A site's number counts its element's sites in the structure's order.", "The gradients are those of the magnetic state, whose order, uneven filling of the orbitals or slight distortion can give a site a gradient or an asymmetry that the structure's symmetry forbids. Where it makes a site's atoms differ, the largest is given. An NQR line leaves out the hyperfine field of that order, which would split it.", "The remaining notes are on the crystal's structure and ground state.", "r²SCAN+U can choose the wrong magnetic order, or give one to a crystal that really has none.", "A U can give moments to a compound with one d electron that really has none, as it does the metal SrVO₃, and VO₂, whose ions really pair."], "caution": "The crystal's structure or ground state is in some doubt; see the notes after the results.", "structure": {"cell": {"a": 7.774, "b": 10.297, "c": 8.375, "beta": 104.73}, "sites": [["Cs", "4e", 0.1976, 0.1982, 0.0455], ["Ti", "4e", 0.2393, 0.6016, 0.2586], ["P", "4e", 0.1316, 0.5955, 0.8311], ["P", "4e", 0.4267, 0.6293, 0.6822], ["O", "4e", 0.0057, 0.0016, 0.7654], ["O", "4e", 0.0912, 0.7337, 0.7685], ["O", "4e", 0.1573, 0.5852, 0.0157], ["O", "4e", 0.3194, 0.5539, 0.797], ["O", "4e", 0.3215, 0.6036, 0.5054], ["O", "4e", 0.3896, 0.0699, 0.7747], ["O", "4e", 0.4357, 0.7276, 0.2277]], "relaxed_in": "r²SCAN+U (U = 1.4 eV on Ti)", "starting_structure": "a measured one from the Crystallography Open Database"}, "values": {"sites": {"Cs": {"Vzz_1e21_V_per_m2": -7.99, "asymmetry": 0.8, "isotope": "133Cs", "quadrupole_coupling_size_MHz": 0.663, "highest_NQR_line_MHz": 0.132}, "Ti": {"Vzz_1e21_V_per_m2": 6.61, "asymmetry": 0.11, "Vzz_axis": "towards a neighbouring O", "isotope": "49Ti", "quadrupole_coupling_size_MHz": 39.5, "highest_NQR_line_MHz": 8.45}, "P1": {"Vzz_1e21_V_per_m2": 5.04, "asymmetry": 0.17}, "P2": {"Vzz_1e21_V_per_m2": 5.46, "asymmetry": 0.32}, "O1": {"Vzz_1e21_V_per_m2": 9.14, "asymmetry": 0.16, "isotope": "17O", "quadrupole_coupling_size_MHz": 5.66, "highest_NQR_line_MHz": 1.69}, "O2": {"Vzz_1e21_V_per_m2": 8.77, "asymmetry": 0.15, "isotope": "17O", "quadrupole_coupling_size_MHz": 5.43, "highest_NQR_line_MHz": 1.62}, "O3": {"Vzz_1e21_V_per_m2": 9.56, "asymmetry": 0.19, "isotope": "17O", "quadrupole_coupling_size_MHz": 5.92, "highest_NQR_line_MHz": 1.76}, "O4": {"Vzz_1e21_V_per_m2": 12.8, "asymmetry": 0.5, "isotope": "17O", "quadrupole_coupling_size_MHz": 7.95, "highest_NQR_line_MHz": 2.28}, "O5": {"Vzz_1e21_V_per_m2": 9.52, "asymmetry": 0.18, "isotope": "17O", "quadrupole_coupling_size_MHz": 5.89, "highest_NQR_line_MHz": 1.76}, "O6": {"Vzz_1e21_V_per_m2": 9.3, "asymmetry": 0.14, "isotope": "17O", "quadrupole_coupling_size_MHz": 5.76, "highest_NQR_line_MHz": 1.72}, "O7": {"Vzz_1e21_V_per_m2": 9.01, "asymmetry": 0.15, "isotope": "17O", "quadrupole_coupling_size_MHz": 5.58, "highest_NQR_line_MHz": 1.67}}}, "ground_state": {"method": "r²SCAN+U", "program": "dft", "energy_above_hull_meV_per_atom": 0, "magnetic_order": "ferromagnetic", "kind_of_order_is_decided_in_this_method": false}, "notes_on_the_results": {"notes": ["Among the atoms of Ti, Vzz lies along 2 different directions.", "The remaining notes are on the crystal's structure and ground state.", "The magnetic order is undecided, since the lowest states are too close to rank with confidence.", "The gap depends on the order: in r²SCAN+U and on the same k-points, another state, with opposed spins and no net moment, has a gap that is 0.09 eV wider.", "The electrons with a U may settle in several states, and this is the lowest that a search found in this cell."]}, "run_times": {"this_property": ["r²SCAN+U single point with electric field gradients (44 atoms, 72 k-points, spin-polarised): 76 s on 16 vCPUs (AMD EPYC)."]}}